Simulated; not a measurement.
{"formula": "GaAl3As4", "space_group": "P-43m", "property": "spin–orbit splittings at the band edges", "method": {"name": "r²SCAN with spin–orbit coupling", "program": "dft", "known_error": "In our tests on 11 semiconductors with no atom heavier than tellurium, r²SCAN's split-off energies were typically 5% under the measured ones (in Carrier and Wei, arXiv:cond-mat/0403409), while its gaps are usually too narrow, and its spin splittings have had only one test against measurement (Sakano et al., arXiv:1205.3005)."}, "notes": ["The bands, and so the gap, were made self-consistent with spin–orbit coupling, with no atom moved.", "The remaining notes are on the crystal's structure and ground state.", "The gap in r²SCAN is typically 20 to 30% too narrow, by our tests."], "structure": {"cell": {"a": 5.677}, "sites": [["Ga", "1a", 0, 0, 0], ["Al", "3c", 0, 0.5, 0.5], ["As", "4e", 0.2504, 0.2504, 0.2504]], "relaxed_in": "r²SCAN", "starting_structure": "an ordered model of a disordered alloy, made by putting other elements into a structure from the Materials Project or the Crystallography Open Database and relaxing it with the learned potential PET-OMat"}, "values": {"r²SCAN_gap_without_the_coupling_eV": 1.52, "r²SCAN_gap_with_the_coupling_eV": 1.42, "valence_top_at": "Γ", "conduction_bottom_at": "R", "valence_split_off_energy_eV": 0.3, "valence_spin_splitting_meV": 0, "conduction_spin_splitting_meV": 0, "conduction_spin_splitting_coefficient_α_eV_Å": "under 0.05"}, "measured": ["Measured on Ga0.25Al0.75As (alloy, F-43m): band gap 2.0 eV (300 K, indirect, Schottky barrier photoresponse)."], "ground_state": {"method": "r²SCAN", "program": "dft", "energy_above_hull_meV_per_atom": 3, "magnetic_order": "none"}, "notes_on_the_results": {"notes": ["Without the coupling, the valence edge at Γ is a threefold level. With it, the edge there is fourfold, counting spins, and a twofold level lies 300 meV lower, which is the split-off energy.", "Without the coupling, the conduction edge isn't a threefold level that lies clear of the other bands, so it gets no split-off energy.", "Spins at the valence edge: the band's two branches lie within 1 meV of each other. At Γ the level is fourfold, or nearly, so no one linear coefficient describes it.", "Spins at the conduction edge: the band's two branches lie within 1 meV of each other. Near R they have no splitting that is linear in k, or one with a coefficient under 0.05 eV Å."]}, "run_times": {"this_property": ["r²SCAN+SOC single point with band energies (8 atoms, 54 k-points, with a search for the band edges over many further k-points): 12 s on 16 vCPUs (AMD EPYC)."]}}